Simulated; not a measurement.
{"formula": "Ti3PO2", "space_group": "P-3m1", "property": "electric field gradients and quadrupole couplings", "method": {"name": "r²SCAN", "program": "dft", "known_error": "In our tests on 74 crystals, none a known magnet or with a U, 83 quadrupole couplings lay typically 10% from the measured ones, but small ones can be far off, and in four salts with nearly degenerate d orbitals Fe's Mössbauer splittings were mostly 1.6 to 3 times too large."}, "notes": ["The gradients are for atoms at rest. Vzz is the tensor's principal value of largest size. A coupling is the size of eQVzz/h, for the isotope's tabulated quadrupole moment Q (Stone, IAEA, INDC(NDS)-0833, 2021). A site's number counts its element's sites in the structure's order.", "The gradients are those of the magnetic state, whose order, uneven filling of the orbitals or slight distortion can give a site a gradient or an asymmetry that the structure's symmetry forbids. Where it makes a site's atoms differ, the largest is given. An NQR line leaves out the hyperfine field of that order, which would split it.", "The remaining notes are on the crystal's structure and ground state.", "Without a U, r²SCAN can turn an insulating oxide or halide with moments into a metal.", "r²SCAN can give a metal moments that are too large, or that the real one lacks, and can choose the wrong order."], "caution": "Some of these results are doubtful; see the notes after them.", "structure": {"cell": {"a": 3.187, "c": 7.95}, "sites": [["Ti", "1a", 0, 0, 0], ["Ti", "2d", "1/3", "2/3", 0.2952], ["P", "1b", 0, 0, 0.5], ["O", "2d", "1/3", "2/3", 0.8588]], "relaxed_in": "r²SCAN", "starting_structure": "a calculated one from the Materials Project"}, "values": {"sites": {"Ti1": {"Vzz_1e21_V_per_m2": 0.78, "asymmetry": 0.07, "Vzz_axis": "at 46° to its shortest bond (to O)", "isotope": "49Ti", "quadrupole_coupling_size_MHz": 4.67, "highest_NQR_line_MHz": 1.0}, "Ti2": {"Vzz_1e21_V_per_m2": 0.26, "asymmetry": 0.02, "Vzz_axis": "at 65° to its shortest bond (to O)", "isotope": "49Ti", "quadrupole_coupling_size_MHz": 1.56, "highest_NQR_line_MHz": 0.334}, "P": {"Vzz_1e21_V_per_m2": -0.92, "asymmetry": 0.04}, "O": {"Vzz_1e21_V_per_m2": -1.15, "asymmetry": 0.19, "isotope": "17O", "quadrupole_coupling_size_MHz": 0.714, "highest_NQR_line_MHz": 0.213}}}, "ground_state": {"method": "r²SCAN", "program": "dft", "energy_above_hull_meV_per_atom": 360, "magnetic_order": "antiferromagnetic"}, "notes_on_the_results": {"notes": ["At Ti1, a coarser mesh of k-points changes the gradient by 6%.", "At P and O, a coarser mesh of k-points may change the gradient by up to a quarter, or by 0.04 × 10²¹ V/m² where it is small.", "The remaining notes are on the crystal's structure and ground state.", "In its magnetic order, a distortion strains the crystal by up to 0.6% and shifts atoms by up to 0.01 Å, which is averaged out in the structure that is given."]}, "run_times": {"this_property": ["r²SCAN single point with electric field gradients, 2 runs (12 atoms, spin-polarised): 44 s (756 k-points) and 85 s (1,280 k-points) on 16 vCPUs (AMD EPYC)."]}}